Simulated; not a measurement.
{"formula": "Mg4Ag15Sn", "space_group": "P4/mmm", "property": "Mössbauer parameters", "of": {"nucleus": "119Sn"}, "method": {"name": "r²SCAN", "program": "dft", "known_error": "In our tests its isomer shifts missed 27 measured ones by 0.12 mm/s on average, and its splittings were typically a quarter off, and too large for tin(II)."}, "notes": ["The parameters are for atoms at rest. Velocities are for the γ ray of 23.87 keV.", "The isomer shift is against CaSnO₃ or SnO₂, from the density at the nucleus by a straight line that is fitted to the measured shifts of 27 sites. How well it ranks similar crystals hasn't been tested.", "Spin–orbit coupling is left out, which can move the gradients at and beside Sn. In our tests it moved some heavy elements' by next to nothing, and Bi's in Bi₂Se₃ by over half.", "The remaining notes are on the crystal's structure and ground state.", "r²SCAN puts grey tin, the reference for Sn, about 0.1 eV per atom too far below white tin, the metal (against the real difference in Mehl et al., arXiv:2010.07168). So a metal's formation energy can be about 0.1 eV too high for each Sn atom, as our fit to measured intermetallics also finds, with a wide scatter. That changes its energy above the hull only where elemental Sn is a competing phase."], "caution": "Some of these results are doubtful; see the notes after them.", "values": {"sites": {"Sn": {"isomer_shift_mm_per_s": 2.06, "quadrupole_splitting_mm_per_s": null}}}, "structure": {"cell": {"a": 4.16, "c": 20.49}, "sites": [["Mg", "2g", 0, 0, 0.2037], ["Mg", "2g", 0, 0, 0.4013], ["Ag", "1c", 0.5, 0.5, 0], ["Ag", "2e", 0, 0.5, 0.5], ["Ag", "2h", 0.5, 0.5, 0.2033], ["Ag", "2h", 0.5, 0.5, 0.4012], ["Ag", "4i", 0, 0.5, 0.1045], ["Ag", "4i", 0, 0.5, 0.3025], ["Sn", "1a", 0, 0, 0]], "relaxed_in": "r²SCAN", "starting_structure": "a calculated one from the Alexandria database"}, "ground_state": {"method": "r²SCAN", "program": "dft", "energy_above_hull_meV_per_atom": 13, "magnetic_order": "none"}, "notes_on_the_results": {"notes": ["At Sn the quadrupole splitting comes out as 0.08 mm/s in size. That isn't given as a value, since a coarser mesh of k-points changes it by 0.05 mm/s."]}, "run_times": {"this_property": ["r²SCAN single point with electric field gradients, 2 runs (20 atoms): 25 s (288 k-points) and 31 s (512 k-points) on 16 vCPUs (Intel Xeon)."]}}